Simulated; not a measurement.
{"property": "capture of carriers at a defect's level", "host": "Hf₀.₅Zr₀.₅O₂ in hafnia's polar orthorhombic form, with Hf and Zr in alternate (001) planes", "formula": "HfZrO4", "space_group": "Pc", "defect": "Sc on a site of Hf next to Sr on a site of Hf", "symbol": "Sc_Hf–Sr_Hf", "level": "(+1/0)", "series": ["Capture at the levels of Sc_Hf–Sr_Hf in Hf₀.₅Zr₀.₅O₂ in hafnia's polar orthorhombic form, with Hf and Zr in alternate (001) planes", "Capture at the (+1/0) level of Sc_Hf in Hf₀.₅Zr₀.₅O₂ in hafnia's polar orthorhombic form, with Hf and Zr in alternate (001) planes, alone and with a neighbouring defect", "Capture at the (+1/0) level of Sr_Hf in Hf₀.₅Zr₀.₅O₂ in hafnia's polar orthorhombic form, with Hf and Zr in alternate (001) planes, alone and with a neighbouring defect"], "method": "Every value is calculated by DFT, and not measured, in our plane-wave PAW DFT code. Each is under its method's name: the screened hybrid HSE06; DD-r²SCAN, which is r²SCAN with a share of 1/ε∞ = 0.205 of unscreened exact exchange; the middle-range hybrid HISS; or plain r²SCAN, whose gap is too narrow. The cell has 144 sites, on r²SCAN's lattice, with one mean-value k-point and smooth cutoffs centred on 510 eV (HSE06 and HISS) and 540 eV (DD-r²SCAN and r²SCAN). Each charge's start came from a search of many sites, shapes and spins in r²SCAN and HSE06, on an earlier build. HSE06 relaxed those starts. To find two states that a downhill path joins, one charge's structure is then given the other charge and relaxed. Each method relaxed both states at those spins, and followed each along the line through the minima, with closed shells kept unpolarised. Lower electronic states were searched for at both minima's structures, and not at the other points. The points take a looser SCF tolerance than the default, which moved a test's energy by under 0.2 meV. Where the carrier leaves its orbital on the defect, the difference of the two curves is extended as a straight line. Levels have Kumagai and Oba's correction (Phys. Rev. B 89, 195205), and count from that method's own band edges. The ions beyond the cell are added, as a second vibration that a point charge displaces, to the relaxation energies, Huang–Rhys factors, light, barriers and cross-sections. Cross-sections follow Alkauskas, Yan and Van de Walle (Phys. Rev. B 90, 075202), on each method's anharmonic curves. All take HSE06's electron–phonon coupling with the bands within 26 meV of the edge, uncorrected for the cell's charge, and a point charge's Sommerfeld factor at HSE06's harmonic mean mass. That analysis is by our own code. There is no spin–orbit coupling, dispersion term, vibrational entropy or narrowing of the gap by vibrations.", "lab_check": {"result": "This kind missed most of the marks that were set before it was compared with measurements. Only its levels passed. The figures are HSE06's, mostly for Si, Ge and GaN, and no gate oxide or silicon nitride was checked.", "levels": "Passed in HSE06 and DD-r²SCAN, and missed in the other two. 55 of 57 were found, and missed by 0.13 eV on average (10% of the gap), and by up to 0.67. DD-r²SCAN's missed by 0.13, HISS's by 0.18 and r²SCAN's by 0.28. Differences within a host missed by 0.14 eV, which is 90% of their mean size, though those over 0.2 eV had the right sign in 93% of pairs. The only three in oxides (Ga₂O₃ and ZnO) were all about 0.4 eV too shallow (34 to 71% of their depth). HSE06's gaps of GaN and AlN are 8% too narrow, and the other hybrids' 5 to 16% too wide. Oxides' gaps may be further off.", "relaxation_energies": "Missed. 20 were too large by 0.17 eV on average (53% of the measured mean), as an offset and not a factor, and the other hybrids' were larger still. In GaN about 0.07 eV of that comes from how the measured ones are defined. Changes within a host were good to 28%, and those over 0.1 eV had the right sign in 96% of pairs. Ten phonon energies were 37% too low, largely as they leave out the ions beyond the cell.", "light": "Missed. All 16 energies were too low, by 0.45 eV on average (17%; DD-r²SCAN's missed by 12% and HISS's by 11%) and by up to 1.3 in ZnO, though changes over 0.2 eV within a host all had the right sign. Ten widths in GaN were within 11% on average, but their order was unreliable.", "cross_sections": "Missed badly. 30 of 44 got a value. The 16 that release under three times their relaxation energy were off by a median factor of 10, and by up to 10⁵. The other 14 were off by a median factor of about 6,000, and by up to 10¹⁰ or more, nearly all too low, as were all 7 at attractive centres.", "barriers": "Missed. The cross-sections' own had a value for only 11, which missed by 0.02 eV on average, or as much as their size. Of the 16 classical barriers on the curves, 8 were under 0.1 eV, and the rest were 0.12 to 2.3 eV. So a high barrier or a small cross-section here doesn't show that the real capture is slow."}, "known_error": "A random sample, of 69 levels of 25 defects, was repeated in HSE06 in a cell about twice as large, at one k-point. In gaps over 2 eV the levels moved by 0.3% of the gap on average, the relaxation energies by 1.5% of their mean and the barriers by 5% of theirs. In narrower gaps those were 1.3%, 7% and 27%, the last mostly in a few cases. Cross-sections typically moved under twofold, but at worst by over 10⁵ (in Ge). By the later, fuller set of those repeats, about one in nine distances between the minima, and one in seven Huang–Rhys factors, moved by 10% or more. Searching 26 crossings in all coordinates changed their barriers by about 20% of their mean, and lowered 5 by over 0.1 eV. In a small cell, VASP's HSE06 repeated 172 sums of the two relaxation energies to 0.3% of their mean in the wider gaps, and to 0.5% in the narrower. In one more it ended in another electronic state, and was 55% higher. A barrier that rests on an extended curve is rough. Searching 61 defects again, with three times the random moves, found a lower state at 7 of their 183 stable charges (4%).", "definitions": "Q is the mass-weighted distance along the straight line from the higher charge's minimum (x = 0) to the lower's (x = 1). A charge's relaxation energy is its energy at the other's structure above its own minimum. Its phonon energy is from the cell's curvature along Q about that minimum, and its Huang–Rhys factor counts the phonons in its relaxation. A barrier on the curves is the least classical energy at which the two states meet, with the carrier at its band's edge. Tunnelling or a crossing off the line can make a real activation energy far lower, and a repulsive centre's field adds to it. Marcus's is (released − λ)²/4λ, for the mean relaxation energy λ, where the two are within twofold. A capture is inverted if it releases more than the final charge's relaxation energy. Light's energies are vertical ones, between the level and that band's edge. They're given where they lie in the gap and both charges keep the carrier on the defect, and don't show that it glows. A width is at half height, for a Gaussian. It takes one vibration along the line for all those in the cell, and so is narrower than they would give wherever soft and stiff ones both take part. A cross-section is for direct capture by many phonons alone, into one final structure, and is the coefficient over √(3kT/m), with the density-of-states mass. It leaves out capture through excited or hydrogen-like states, other vibrations, Auger capture and light, so a real one can be far larger. The carrier is taken to be in its band, though many oxides trap holes by themselves. A host's atom between the sites, with an empty site beside it, has sometimes just swung aside by about 1 Å, with its bonds whole. A small v is a vacancy.", "notes_with_values_in_HSE06_unless_they_name_another_method": ["In this host HSE06 traps a hole with no defect, about 0.35 eV from its band's edge. So a defect binds one only by as much as its level is deeper than that.", "Some of these results are doubtful; see the notes after them."], "band_gap_eV": {"HSE06": 5.62, "DD-r²SCAN": 6.33, "HISS": 6.49, "r²SCAN": 4.47}, "level_above_valence_band_eV": {"HSE06": 0.67, "DD-r²SCAN": 1.01, "HISS": 1.12, "r²SCAN": 0.02}, "distance_between_the_minima_u½Å": {"HSE06": 2.75, "DD-r²SCAN": 2.73, "HISS": 2.73, "r²SCAN": 2.53}, "longest_move_of_an_atom_Å": {"HSE06": 0.31, "DD-r²SCAN": 0.3, "HISS": 0.23, "r²SCAN": 0.29}, "part_of_each_relaxation_energy_from_ions_beyond_the_cell_eV": 0.29, "states": [{"charge": 1, "net_spin_μB": 0, "structure_in_HSE06": "One Sr lies on a 7-fold site of Hf, with 8 O at 2.32 to 3.03 Å. One Sc lies 0.30 Å from a 7-fold site of Hf, with 7 O at 2.02 to 2.24 Å. Those two atoms are 3.87 Å apart. Of the host's other atoms, these have drawn together: O–O from 2.72 to 1.46 Å.", "relaxation_is_a_rough_one_from_an_extended_curve_in": "HSE06, DD-r²SCAN and r²SCAN", "relaxation_energy_eV": {"HSE06": 1.16, "DD-r²SCAN": 1.23, "HISS": 1.36, "r²SCAN": 0.82}, "phonon_energy_meV": {"HSE06": 34, "DD-r²SCAN": 35, "HISS": 36, "r²SCAN": 29}, "Huang_Rhys_factor": {"HSE06": 29.0, "DD-r²SCAN": 30.0, "HISS": 33.0, "r²SCAN": 22.0}}, {"charge": 0, "net_spin_μB": 1, "structure_in_HSE06": "One Sr lies on a 7-fold site of Hf, with 8 O at 2.31 to 3.12 Å. Those two atoms are 3.89 Å apart. Of the host's other atoms, these have drawn together: O–O from 2.72 to 1.46 Å.", "relaxation_energy_eV": {"HSE06": 1.57, "DD-r²SCAN": 1.56, "HISS": 1.53, "r²SCAN": 1.09}, "phonon_energy_meV": {"HSE06": 37, "DD-r²SCAN": 37, "HISS": 38, "r²SCAN": 35}, "Huang_Rhys_factor": {"HSE06": 38.0, "DD-r²SCAN": 38.0, "HISS": 37.0, "r²SCAN": 27.0}}], "electron_capture": {"reaction": "Sc_Hf–Sr_Hf(+1) + e⁻ → Sc_Hf–Sr_Hf(0)", "centre": "attractive", "energy_released_eV": {"HSE06": 4.94, "DD-r²SCAN": 5.32, "HISS": 5.38, "r²SCAN": 4.45}, "barrier_rests_on_an_extended_curve_in": "HSE06, DD-r²SCAN, HISS and r²SCAN", "barrier_on_the_curves_eV": {"r²SCAN": "over 1.2"}, "Marcus's_barrier_eV": {"HSE06": 2.35, "DD-r²SCAN": "over 2.5", "HISS": "over 2.5", "r²SCAN": "over 2.5"}, "emitted_light_eV": {"HSE06": 3.38, "DD-r²SCAN": 3.76, "HISS": 3.85, "r²SCAN": 3.36}, "its_width_at_0_K_eV": {"HSE06": 0.65, "DD-r²SCAN": 0.66, "HISS": 0.63, "r²SCAN": 0.47}, "doubts_on_the_cross_section": "In HSE06 the capture releases over three times its relaxation energy, where one vibration gives far too little, and other routes usually take over. An attractive centre often captures much faster through its hydrogen-like states.", "direct_multiphonon_cross_section_at_300_K_cm²": {"HSE06": "under 1e-24", "DD-r²SCAN": "under 1e-24", "HISS": "under 1e-24"}, "in_HSE06": {"coupling_eV_per_u½Å": 0.0072, "coupling_taken_at": "Sc_Hf–Sr_Hf(+1)", "Sommerfeld_factor_at_300_K": 9.2}}, "hole_capture": {"reaction": "Sc_Hf–Sr_Hf(0) + h⁺ → Sc_Hf–Sr_Hf(+1)", "centre": "neutral", "energy_released_eV": {"HSE06": 0.67, "DD-r²SCAN": 1.01, "HISS": 1.12, "r²SCAN": 0.02}, "barrier_rests_on_an_extended_curve_in": "HSE06, DD-r²SCAN and r²SCAN", "barrier_on_the_curves_eV": {"HSE06": 0.06, "DD-r²SCAN": 0.01, "HISS": 0.02}, "Marcus's_barrier_eV": {"HSE06": 0.09, "DD-r²SCAN": 0.03, "HISS": 0.02, "r²SCAN": 0.23}, "absorbed_light_that_frees_the_carrier_eV": {"HSE06": 2.24, "DD-r²SCAN": 2.57, "HISS": 2.65, "r²SCAN": 1.11}, "doubts_on_the_cross_section": "A value over 1.7e-14 cm² passes what s-wave scattering allows at 300 K, so it only shows that the capture is very fast.", "direct_multiphonon_cross_section_at_300_K_cm²": {"HSE06": 4.7e-15, "DD-r²SCAN": 2.7e-14, "HISS": 2.4e-14, "r²SCAN": 7.3e-18}, "its_range_among_the_hybrids_in_decades": 0.8, "in_HSE06": {"coupling_eV_per_u½Å": 0.043, "coupling_taken_at": "Sc_Hf–Sr_Hf(+1)", "Sommerfeld_factor_at_300_K": 1.0, "coefficient_at_300_K_cm³_per_s": 3.5e-08, "cross_section_cm²": {"150 K": 4e-15, "450 K": 5.3e-15}, "its_activation_energy_near_300_K_eV": 0.01}}, "agreement_between_methods": {"the_level_lies": {"in the gap's lower half": "HSE06, DD-r²SCAN, HISS and r²SCAN"}, "the_lower_barrier_on_the_curves_is": {"the hole's": "HSE06, DD-r²SCAN and HISS"}, "the_electron's_capture_is": {"inverted": "HSE06, DD-r²SCAN, HISS and r²SCAN"}, "the_hole's_capture_is": {"not inverted": "HSE06, DD-r²SCAN, HISS and r²SCAN"}, "range_of_λ_among_the_hybrids_as_percent_of_its_mean": 6}, "atoms_in_HSE06": {"orbital_that_takes_the_carrier": "By Löwdin's projections at x = 0.5 and one k-point, which can make like atoms differ, it has 40% on O7 (mostly p) and 39% on O11 (mostly p), and 4% on the half of the atoms that is furthest from the defect.", "bonds_and_near_distances_that_change_most_Å_from_+1_to_0": ["O7–O11 2.26 → 2.68", "Zr1–O7 2.270 → 2.073", "Zr3–O11 2.084 → 1.974", "O13–Sr1 3.028 → 3.117", "O15–Zr2 2.188 → 2.271", "O16–Zr2 2.241 → 2.321", "Zr1–O17 2.064 → 2.129"], "columns": "atom | place at x = 0, in Å from the defect's middle | move to x = 1, in Å | moments at x = 0 and 1, in μB | Bader charges likewise", "nearest_atoms": ["Sr1 | -1.31 1.43 -0.05 | 0.00 0.00 0.02 | 0.03 0.04 | 1.62 1.61", "Sc1 | 1.31 -1.43 0.05 | 0.04 0.02 0.06 | 0.00 0.00 | 2.15 2.14", "O1 | -0.10 -2.22 1.26 | 0.00 0.05 0.01 | 0.00 0.00 | -1.37 -1.38", "O2 | 1.31 0.40 -0.88 | 0.02 0.01 0.01 | 0.00 0.00 | -0.73 -0.74", "O3 | 2.59 -2.53 1.25 | 0.00 -0.05 0.00 | 0.00 0.00 | -1.38 -1.38", "O4 | 2.45 -2.52 -1.33 | 0.01 0.01 0.01 | 0.00 0.00 | -1.39 -1.39", "O5 | -0.24 -2.17 -1.34 | 0.00 0.01 0.01 | 0.00 0.00 | -1.38 -1.39", "O6 | 2.72 0.07 -0.78 | 0.03 0.01 -0.02 | 0.00 0.00 | -0.77 -0.77", "O7 | 1.75 -0.13 1.82 | 0.15 -0.05 0.02 | -0.45 0.00 | -1.08 -1.36", "O8 | -2.19 -0.58 -0.79 | 0.00 0.01 0.01 | 0.57 0.57 | -1.00 -1.00", "O9 | -2.78 2.64 1.30 | -0.02 0.00 0.00 | 0.00 0.00 | -1.37 -1.37", "O10 | -0.04 2.95 -1.40 | 0.00 0.00 0.00 | 0.00 0.00 | -1.40 -1.40", "O11 | -0.46 0.33 1.95 | -0.24 0.16 0.13 | -0.46 0.00 | -1.08 -1.35", "O12 | 0.01 2.97 1.31 | 0.02 -0.01 -0.01 | 0.01 0.01 | -1.37 -1.38", "O13 | -3.26 -0.08 1.71 | -0.10 -0.03 0.03 | -0.02 0.00 | -1.38 -1.38", "Zr1 | 3.63 -1.17 2.53 | -0.02 0.04 -0.03 | -0.01 0.00 | 2.74 2.74", "Zr2 | 1.04 1.66 2.58 | -0.03 -0.14 -0.03 | 0.01 0.00 | 2.73 2.73", "Zr3 | -1.67 -1.26 2.54 | 0.01 0.09 0.01 | -0.01 0.00 | 2.74 2.73", "O14 | 4.42 0.55 1.75 | 0.08 0.02 -0.01 | -0.01 0.01 | -1.36 -1.37", "O15 | -0.25 2.92 3.81 | 0.01 0.00 0.01 | 0.00 0.00 | -1.38 -1.39", "O16 | 2.60 2.58 1.25 | 0.01 -0.01 -0.02 | 0.00 0.00 | -1.38 -1.39", "O17 | 5.00 -2.12 3.75 | 0.02 0.00 0.00 | -0.01 0.00 | -1.37 -1.39"]}, "curves_in_HSE06": {"columns": "x | Q in u½Å | the cell's energy in eV above its own minimum, of Sc_Hf–Sr_Hf(+1) | of Sc_Hf–Sr_Hf(0). Brackets mark a point that the curve leaves out, as one charge's electrons are changing their state there or before it, and a dash one that wasn't obtained.", "points": ["-1.50 | -4.11 | (1.239) | (4.697)", "-1.04 | -2.87 | 1.410 | (2.876)", "-0.72 | -1.97 | 0.626 | (2.061)", "-0.38 | -1.04 | 0.163 | (1.589)", "0.00 | 0.00 | 0.000 | 1.280", "0.25 | 0.69 | 0.063 | 0.711", "0.50 | 1.38 | 0.238 | 0.312", "0.75 | 2.06 | 0.501 | 0.077", "1.00 | 2.75 | (0.776) | 0.000", "1.34 | 3.68 | (0.898) | 0.137", "1.71 | 4.69 | (1.329) | 0.602", "2.07 | 5.70 | (2.099) | 1.409", "2.45 | 6.73 | (3.266) | 2.617"]}, "host_crystal": {"primitive_cell_Å": ["0.0000 5.0511 0.0000", "-0.0077 0.0000 5.0781", "5.2654 0.0000 -0.0080"], "supercell_matrix": [[-2, 1, -1], [1, -2, -1], [-1, -2, 1]], "nearest_image_Å": 12.5, "means_over_directions_in_r²SCAN": {"optical_permittivity": 4.88, "static_permittivity": 23.6, "mean_longitudinal_optical_phonon_meV": 83}, "masses_of_one_band_and_valley_in_HSE06": {"electron": {"density_of_states": 1.8, "harmonic_mean": 1.8}, "hole": {"density_of_states": 2.5, "harmonic_mean": 1.7}}}, "notes_on_the_results": {"notes_with_values_in_HSE06_unless_they_name_another_method": ["The search for starts, in HSE06 or r²SCAN, met a state well under its own lowest Sc_Hf–Sr_Hf(+1), at this charge or another, in which the host had rearranged further or another defect had formed. That state wasn't taken as a start.", "In the search for starts Sc_Hf–Sr_Hf(+1) had another spin within 0.1 eV, so its spin is undecided.", "In r²SCAN the search's lowest Sc_Hf–Sr_Hf(+1) had a net spin of 2 μB, but that method's values here are at HSE06's spin.", "Sc_Hf–Sr_Hf(+1) has opposed moments, and may be a broken-symmetry stand-in for its true spin state.", "The search for starts, in HSE06 or r²SCAN, met a state well under its own lowest Sc_Hf–Sr_Hf(0), at this charge or another, in which the host had rearranged further or another defect had formed. That state wasn't taken as a start.", "When the lowest Sc_Hf–Sr_Hf(+1) was given an electron, it relaxed to a state 0.08 eV above the lowest Sc_Hf–Sr_Hf(0).", "In HSE06, DD-r²SCAN, HISS and r²SCAN Sc_Hf–Sr_Hf(0) changes its electronic state on the way to the conduction band, probably as its remaining hole hops to the carrier's atom. Its curve is extended from before that change.", "With no defect, this host traps two holes in HSE06 as an O–O bond, and this level is little deeper than that, if at all. "]}, "run_times": ["HSE06 relaxation and search for lower electronic states in our DFT code, 4 runs (144 atoms): 32 to 66 s each on one H100.", "HSE06 in our DFT code: both charges' relaxations, the points of both curves, and the searches for lower electronic states (144 atoms): 290 s on one H100.", "HSE06 relaxation of the perfect supercell, and band edges in the primitive cell, in our DFT code (144 atoms): 24 s on one H200.", "HSE06 electron–phonon couplings with the band edges in our DFT code (144 atoms): 100 s on one H100.", "DD-r²SCAN in our DFT code: both charges' relaxations, the points of both curves, and the searches for lower electronic states (144 atoms): 348 s on one H100.", "DD-r²SCAN relaxation of the perfect supercell, and band edges in the primitive cell, in our DFT code (144 atoms): 24 s on one H200.", "HISS in our DFT code: both charges' relaxations, the points of both curves, and the searches for lower electronic states (144 atoms): 424 s on one H100.", "HISS relaxation of the perfect supercell, and band edges in the primitive cell, in our DFT code (144 atoms): 34 s on one H200.", "r²SCAN in our DFT code: both charges' relaxations, the points of both curves, and the searches for lower electronic states (144 atoms): 1,151 s on 32 vCPUs (Intel Xeon 6975P-C).", "r²SCAN relaxation of the perfect supercell, and band edges in the primitive cell, in our DFT code (144 atoms): 17 s on 32 vCPUs (AMD EPYC)."]}